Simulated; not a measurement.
{"formula": "Pd9CuBi2", "space_group": "P4/mmm", "property": "optical response and colour of a metal", "method": {"name": "r²SCAN", "program": "dft", "known_error": "In our tests on 21 metals, its reflectance near 633 nm missed the measured one by 4 percentage points in the median, but by 19 to 28 in copper, TiN and AuAl₂, and in an earlier test by 38 in VN."}, "notes": ["The spectrum is that of independent particles, without local fields or spin–orbit coupling. The free electrons' damping isn't calculated, but taken as 0.1 eV. The transitions between bands are smeared by 0.1 eV, and their lifetimes, which would smooth peaks and dips, are left out.", "A reflectance is a flat surface's at normal incidence, and the colour is that of its mirror reflection in daylight. They and ε are means over polarisations. The film is free-standing and has that mean ε, and the sunlight is AM1.5G. The sphere is far smaller than the wavelength, and a value for a range is a mean over photon energy.", "The lowest plasmon is taken as the first energy at which ε₁ rises through zero with an ε₂ under 2, or under 5 if that zero is sharp."], "structure": {"cell": {"a": 4.037, "c": 11.924}, "sites": [["Pd", "1a", 0, 0, 0], ["Pd", "2e", 0, 0.5, 0.5], ["Pd", "2g", 0, 0, 0.3315], ["Pd", "4i", 0, 0.5, 0.1522], ["Cu", "1c", 0.5, 0.5, 0], ["Bi", "2h", 0.5, 0.5, 0.318]], "relaxed_in": "r²SCAN", "starting_structure": "a calculated one from the Alexandria database"}, "values": {"unscreened_plasma_energy_of_free_electrons_eV": 2.68, "polarisation_of_plasmon_and_onset": "none, as they are those of the mean ε", "lowest_plasmon_eV": null, "interband_onset_eV": null, "reflectance_percent": {"450 nm": 64, "550 nm": 66, "633 nm": 66, "650 nm": 66}, "permittivity_at_633_nm": {"ε1": -8.3, "ε2": 30}, "interband_ε2": {"0.5 eV": 55, "0.75 eV": 59, "1 eV": 71, "1.25 eV": 54, "1.5 eV": 43, "2 eV": 29, "3 eV": 13, "5 eV": 5.7}, "plasmonic_quality_−ε1/ε2_at_633_nm": 0.28, "colour_CIELAB": {"L*": 85, "a*": -1, "b*": 1, "C*": 2}, "sunlight_absorbed_by_an_opaque_piece_percent": 34, "daylight_through_a_10_nm_film_percent": 16, "width_of_hyperbolic_range_eV": 0.0, "absorption_of_a_small_sphere_in_water_um2_per_um3": {"400 to 700 nm": 13, "700 to 1350 nm": 3.1}, "mean_interband_ε2_from_800_to_2500_nm": 57}, "ground_state": {"method": "r²SCAN", "program": "dft", "energy_above_hull_meV_per_atom": 18, "magnetic_order": "none"}, "notes_on_the_results": {"notes": ["The mean ε₁ first rises through zero at 0.28 eV, but with an ε₂ of 89 that is too damped to count as a plasmon. The mean ε has no plasmon up to 24 eV.", "Up to 8 eV, the mean ε₂ of the transitions between bands has a local peak of 71 at 1.0 eV. It is already over 1 at 0.3 eV, the lowest energy that is looked at, so no onset is given.", "At 633 nm, depending on the polarisation, it reflects 64% across c and 68% along c, a contrast of 4 points.", "The absorption of a small sphere of it in water has no strong, clear peak between 0.5 and 5 eV, but rises to 84 μm² per μm³ by 5 eV. The sphere's plasmon needs ε₁ near −3.5 and a small ε₂.", "From 7.27 eV to 7.82 eV, ε₁ is negative for one polarisation and positive for another, and that is the widest of several such stretches. But to count as hyperbolic it has to be larger in size than ε₂ in both, and no such range is 0.05 eV wide. Within that stretch it comes nearest at 7.67 eV, where ε is −0.07 + 3.2i across c and 0.06 + 3.1i along c."]}, "run_times": {"this_property": ["r²SCAN single point with independent-particle optics (12 atoms, 324 k-points, 162-point k-mesh for the optics, 211 bands, k·p interpolation between the k-points): 2.7 min on 4 vCPUs (AMD EPYC)."]}}